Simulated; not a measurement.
{"formula": "BaVSi2O7", "space_group": "I4/m", "property": "infrared spectrum", "method": {"name": "r²SCAN+U (U = 1 eV on V), from the harmonic vibrations at Γ and the Born charges, with those charges from Berry phases, and with the electronic permittivity in HSE06", "program": "dft", "known_error": "In our tests of r²SCAN on 200 measured infrared and Raman lines of 41 crystals, half of the frequencies were within 1.6% and nine in ten within 7%, soft ones worst, but no intensity was compared with a measurement; none of those tests was on a magnet."}, "notes": ["In our tests HSE06's electronic permittivity was 5% below the measured one in MnO, and 7 to 25% below PBEsol+U's in four oxides.", "By symmetry, the optical modes are 9Ag + 8Bg + 8Eg, seen in Raman spectra alone; 7Au + 9Eu, seen in infrared spectra alone; and 5Bu, seen in neither.", "The lines are at their harmonic, transverse frequencies. Stability away from Γ wasn't calculated. Intensities are areas, averaged over directions and for a mole of the formula as it's written. A relative one has the largest as 100, and is null where symmetry forbids the line. Brackets give the direction of the field that is absorbed. Only the main shares of the kinetic energy are given. A line with no motion named may still stretch bonds.", "The remaining notes are on the crystal's structure and ground state.", "A real form can lie above another if it is made at high pressure or temperature. DFT can also misrank two forms, as r²SCAN puts rutile above anatase, and hcp Co above bcc.", "r²SCAN+U can choose the wrong magnetic order, or give one to a crystal that really has none.", "A U can give moments to a compound with one d electron that really has none, as it does the metal SrVO₃, and VO₂, whose ions really pair."], "caution": "Some of these results are doubtful; see the notes after them.", "values": {"infrared_active_lines": 16, "strongest_line_cm-1": 930, "its_intensity_km_per_mol": 2119, "total_intensity_km_per_mol": 8734, "highest_polar_longitudinal_frequency_cm-1": 1179, "lines": [{"frequency_cm-1": 23, "symmetry": "Eg", "relative_intensity": null, "raman_active": true, "kinetic_energy": "O 51%, Ba 38%"}, {"frequency_cm-1": 73, "symmetry": "Bg", "relative_intensity": null, "raman_active": true, "kinetic_energy": "Ba 99%"}, {"frequency_cm-1": 81, "symmetry": "Ag", "relative_intensity": null, "raman_active": true, "kinetic_energy": "O 74%, Si 25%"}, {"frequency_cm-1": 82, "symmetry": "Eu (⊥ c)", "relative_intensity": 10, "raman_active": false, "kinetic_energy": "Ba 59%, O 25%"}, {"frequency_cm-1": 85, "symmetry": "Au (∥ c)", "relative_intensity": 6, "raman_active": false, "kinetic_energy": "Ba 59%, O 25%"}, {"frequency_cm-1": 86, "symmetry": "Eg", "relative_intensity": null, "raman_active": true, "kinetic_energy": "Ba 59%, O 35%"}, {"frequency_cm-1": 100, "symmetry": "Bu", "relative_intensity": null, "raman_active": false, "kinetic_energy": "O 80%, Si 20%"}, {"frequency_cm-1": 156, "symmetry": "Bg", "relative_intensity": null, "raman_active": true, "kinetic_energy": "O 92%"}, {"frequency_cm-1": 170, "symmetry": "Eg", "relative_intensity": null, "raman_active": true, "kinetic_energy": "O 67%, V 33%"}, {"frequency_cm-1": 183, "symmetry": "Au (∥ c)", "relative_intensity": 0, "raman_active": false, "kinetic_energy": "O 99%"}, {"frequency_cm-1": 213, "symmetry": "Eu (⊥ c)", "relative_intensity": 0, "raman_active": false, "kinetic_energy": "O 92%"}, {"frequency_cm-1": 226, "symmetry": "Bu", "relative_intensity": null, "raman_active": false, "kinetic_energy": "O 100%"}, {"frequency_cm-1": 238, "symmetry": "Ag", "relative_intensity": null, "raman_active": true, "kinetic_energy": "V 70%, O 28%"}, {"frequency_cm-1": 244, "symmetry": "Eg", "relative_intensity": null, "raman_active": true, "kinetic_energy": "O 97%"}, {"frequency_cm-1": 267, "symmetry": "Eu (⊥ c)", "relative_intensity": 0, "raman_active": false, "kinetic_energy": "O 82%"}, {"frequency_cm-1": 271, "symmetry": "Au (∥ c)", "relative_intensity": 2, "raman_active": false, "kinetic_energy": "O 54%, V 36%"}, {"frequency_cm-1": 289, "symmetry": "Eg", "relative_intensity": null, "raman_active": true, "kinetic_energy": "O 61%, Si 19%, V 19%"}, {"frequency_cm-1": 310, "symmetry": "Au (∥ c)", "relative_intensity": 2, "raman_active": false, "kinetic_energy": "O 87%"}, {"frequency_cm-1": 317, "symmetry": "Bg", "relative_intensity": null, "raman_active": true, "kinetic_energy": "Si 55%, O 45%"}, {"frequency_cm-1": 368, "symmetry": "Eu (⊥ c)", "relative_intensity": 20, "raman_active": false, "kinetic_energy": "O 74%, V 18%"}, {"frequency_cm-1": 386, "symmetry": "Bg", "relative_intensity": null, "raman_active": true, "kinetic_energy": "O 84%, Si 16%"}, {"frequency_cm-1": 387, "symmetry": "Ag", "relative_intensity": null, "raman_active": true, "kinetic_energy": "O 53%, Si 47%"}, {"frequency_cm-1": 389, "symmetry": "Eg", "relative_intensity": null, "raman_active": true, "kinetic_energy": "O 74%, V 23%"}, {"frequency_cm-1": 409, "symmetry": "Bg", "relative_intensity": null, "raman_active": true, "kinetic_energy": "O 93%"}, {"frequency_cm-1": 423, "symmetry": "Eu (⊥ c)", "relative_intensity": 39, "raman_active": false, "kinetic_energy": "O 65%, Si 29%"}, {"frequency_cm-1": 433, "symmetry": "Ag", "relative_intensity": null, "raman_active": true, "kinetic_energy": "O 97%"}, {"frequency_cm-1": 435, "symmetry": "Bu", "relative_intensity": null, "raman_active": false, "kinetic_energy": "O 95%"}, {"frequency_cm-1": 475, "symmetry": "Eu (⊥ c)", "relative_intensity": 20, "raman_active": false, "kinetic_energy": "O 52%, V 38%"}, {"frequency_cm-1": 481, "symmetry": "Ag", "relative_intensity": null, "raman_active": true, "kinetic_energy": "O 92%"}, {"frequency_cm-1": 507, "symmetry": "Bu", "relative_intensity": null, "raman_active": false, "kinetic_energy": "O 63%, Si 37%"}, {"frequency_cm-1": 571, "symmetry": "Au (∥ c)", "relative_intensity": 23, "raman_active": false, "kinetic_energy": "O 63%, Si 36%"}, {"frequency_cm-1": 583, "symmetry": "Ag", "relative_intensity": null, "raman_active": true, "kinetic_energy": "Si 71%, O 28%"}, {"frequency_cm-1": 588, "symmetry": "Eg", "relative_intensity": null, "raman_active": true, "kinetic_energy": "O 54%, V 24%, Si 22%"}, {"frequency_cm-1": 659, "symmetry": "Eu (⊥ c)", "relative_intensity": 29, "raman_active": false, "kinetic_energy": "Si 71%, O 25%"}, {"frequency_cm-1": 786, "symmetry": "Bg", "relative_intensity": null, "raman_active": true, "kinetic_energy": "Si 85%", "motion": "stretches Si–O"}, {"frequency_cm-1": 902, "symmetry": "Bg", "relative_intensity": null, "raman_active": true, "kinetic_energy": "O 81%, Si 19%", "motion": "stretches Si–O"}, {"frequency_cm-1": 930, "symmetry": "Eu (⊥ c)", "relative_intensity": 100, "raman_active": false, "kinetic_energy": "O 71%, Si 29%", "motion": "stretches Si–O"}, {"frequency_cm-1": 956, "symmetry": "Bu", "relative_intensity": null, "raman_active": false, "kinetic_energy": "O 63%, Si 37%", "motion": "stretches Si–O"}, {"frequency_cm-1": 957, "symmetry": "Eg", "relative_intensity": null, "raman_active": true, "kinetic_energy": "O 61%, Si 39%", "motion": "stretches Si–O"}, {"frequency_cm-1": 979, "symmetry": "Ag", "relative_intensity": null, "raman_active": true, "kinetic_energy": "O 74%", "motion": "stretches Si–O and V–O"}, {"frequency_cm-1": 990, "symmetry": "Au (∥ c)", "relative_intensity": 79, "raman_active": false, "kinetic_energy": "O 71%, V 18%", "motion": "stretches V–O and Si–O"}, {"frequency_cm-1": 1044, "symmetry": "Ag", "relative_intensity": null, "raman_active": true, "kinetic_energy": "O 74%", "motion": "stretches V–O and Si–O"}, {"frequency_cm-1": 1055, "symmetry": "Au (∥ c)", "relative_intensity": 14, "raman_active": false, "kinetic_energy": "O 70%, Si 22%", "motion": "stretches Si–O and V–O"}, {"frequency_cm-1": 1075, "symmetry": "Ag", "relative_intensity": null, "raman_active": true, "kinetic_energy": "O 79%, Si 21%", "motion": "stretches Si–O"}, {"frequency_cm-1": 1110, "symmetry": "Bg", "relative_intensity": null, "raman_active": true, "kinetic_energy": "O 90%", "motion": "stretches Si–O"}, {"frequency_cm-1": 1120, "symmetry": "Eu (⊥ c)", "relative_intensity": 69, "raman_active": false, "kinetic_energy": "O 83%, Si 16%", "motion": "stretches Si–O"}]}, "structure": {"cell": {"a": 7.063, "c": 11.458}, "sites": [["Ba", "4d", 0, 0.5, 0.25], ["V", "4e", 0, 0, 0.1601], ["Si", "8h", 0.2586, 0.2918, 0], ["O", "4e", 0, 0, 0.3001], ["O", "8h", 0.2289, 0.5202, 0], ["O", "16i", 0.1623, 0.214, 0.1183]], "relaxed_in": "r²SCAN+U (U = 1 eV on V)", "starting_structure": "a calculated one from the Materials Project"}, "ground_state": {"method": "r²SCAN+U", "program": "dft", "energy_above_hull_meV_per_atom": 10, "magnetic_order": "antiferromagnetic"}, "notes_on_the_results": {"notes": ["The Born charges, as means over directions and each element's atoms, are 2.72 for Ba, 3.04 for V, 3.65 for Si and −1.87 for O.", "The lowest vibration at Γ, at 23 cm⁻¹, is too near zero to tell whether the crystal would distort.", "The remaining notes are on the crystal's structure and ground state.", "The crystal lies 10 meV per atom above another structure of this formula, one from the Materials Project in space group Cmcm."]}, "run_times": {"this_property": ["r²SCAN+U finite-difference Γ-point phonons with their ground state (22 atoms, 4×4×4 k-mesh, spin-polarised): 20 min on 16 vCPUs (AMD EPYC).", "r²SCAN+U single point with Berry-phase polarisation, 5 runs (22 atoms, 4×4×4 k-mesh, spin-polarised): 71 to 75 s each on 4 vCPUs (AMD EPYC), summing to 6.0 min.", "r²SCAN+U single point with Berry-phase polarisation, 18 runs (22 atoms, 4×4×4 k-mesh, spin-polarised): 46 to 79 s each on 16 vCPUs, summing to 19 min.", "HSE06 single point (22 atoms, 16 k-points, spin-polarised): 87 s on 16 vCPUs (AMD EPYC).", "HSE06 DFPT permittivity and Born charges with their ground state (22 atoms, 16 k-points, spin-polarised): 9.4 min on 32 vCPUs (AMD EPYC).", "Together these used 16 vCPU-hours."]}}